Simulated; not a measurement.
{"formula": "ScAlN2", "space_group": "Pmc2_1", "property": "effective masses", "method": {"name": "r²SCAN without spin–orbit coupling or phonons, as the bare bands' conductivity masses, averaged over each edge's carriers at 300 K", "program": "The DFT code and BoltzTraP2 26.3.1", "known_error": "In our tests against HSE06 with spin–orbit coupling, r²SCAN's mean masses were 8% off for the electrons of 12 semiconductors and 13% off for the holes of nine, which were mostly too light."}, "notes": ["A carrier's mass is the harmonic mean over directions.", "The distance to the next band is the least at one k-point, among the states within 0.1 eV of the edge.", "Coordinates of k are in the reciprocal axes of the conventional cell.", "The remaining notes are on the crystal's structure and ground state.", "The gap in r²SCAN is typically 20 to 30% too narrow, by our tests."], "caution": "Some of these results are doubtful; see the notes after them.", "values": {"electron_mass_mₑ": 1.9, "electron_masses_by_direction_mₑ": {"along c": 1.3, "along b": 2.0, "along a": 3.0}, "electron_density_of_states_mass_mₑ": 2.8, "effective_density_of_conduction_states_at_300_K_per_cm3": 1.2e+20, "conduction_bottom_at": "zone-boundary point k = (0.5, 0.5, 0)", "distance_to_the_next_conduction_band_eV": 0.14, "hole_mass_mₑ": 1.3, "hole_masses_by_direction_mₑ": {"along c": 0.81, "along b": 1.5, "along a": 3.1}, "hole_density_of_states_mass_mₑ": 1.5, "effective_density_of_valence_states_at_300_K_per_cm3": 4.5e+19, "valence_top_at": "zone-boundary point k = (0.5, 0.5, 0)", "distance_to_the_next_valence_band_eV": 0.33}, "structure": {"cell": {"a": 3.323, "b": 5.904, "c": 4.952}, "sites": [["Sc", "2a", 0, 0.1755, 0], ["Al", "2b", 0.5, 0.3403, 0.4814], ["N", "2a", 0, 0.1831, 0.5643], ["N", "2b", 0.5, 0.3594, 0.1015]], "relaxed_in": "r²SCAN", "starting_structure": "an ordered model of a disordered alloy, made by putting other elements into a structure from the Materials Project or the Crystallography Open Database and relaxing it with the learned potential PET-OMat"}, "ground_state": {"method": "r²SCAN", "program": "dft", "energy_above_hull_meV_per_atom": 197, "magnetic_order": "none"}, "notes_on_the_results": {"notes": ["HSE06 puts the conduction bottom at Γ, so the electrons' masses may differ from these.", "The remaining notes are on the crystal's structure and ground state.", "Another structure of this formula, one from the Materials Project in space group Pna2_1, lies 20 meV per atom below the crystal."]}, "run_times": {"this_property": ["r²SCAN single point with band energies, 4 runs (8 atoms, 90 k-points): from 6 s (bands at 1 k-point) to 16 s (bands at 254 k-points) on 4 vCPUs (AMD EPYC), summing to 48 s.", "r²SCAN single point with band energies, 2 runs (8 atoms, 90 k-points, bands at 320 k-points): 7 to 8 s each on 16 vCPUs (AMD EPYC).", "BoltzTraP2, band interpolation and Boltzmann transport (8 atoms, 4 bands, 607 irreducible k-points): 8 s on 4 vCPUs (AMD EPYC).", "Together these used 7.7 vCPU-minutes."]}}